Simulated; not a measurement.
{"reaction": "Mo(CO)5(NMe3) → Mo(CO)5 + NMe3", "what": "Loss of NMe3 from pentacarbonyl(trimethylamine)molybdenum as a neutral molecule, in the gas", "ligands": {"CO": "carbonyl", "NMe3": "trimethylamine"}, "about": "Each species is calculated as one uncharged molecule in vacuum, in its lowest form found, whatever its form in a real solid, liquid or vapour. Molecules are chosen to fill series, and some have never been made.", "series": ["Loss of NMe3 from M(CO)5(NMe3) as a neutral molecule, in the gas", "Loss of L from Mo(CO)5L as a neutral molecule, in the gas"], "method": {"program": "The DFT code, in Gaussian basis sets, with all electrons and scalar relativity (X2C).", "structures": "Shapes, conformers and spins were searched with the learned potential OrbMol-v2. The lowest few of each spin were then relaxed in PBE0-D3(BJ), which also gave the harmonic vibrations. That used x2c-TZVPPall on C and H, and the energies' basis on other atoms.", "energies": "Single points on those structures, each with a search for lower electronic states, in x2c-TZVPPall (quadruple zeta from K on) with added diffuse functions, and with no counterpoise correction. Open shells are unrestricted, and so is a singlet where that lowers it. Each species has the spin that is lowest in ωB97M-V, which is the main method. ωB97M(2) is a double hybrid. Its second-order term can fail badly for a partly filled d shell, above all in the first row.", "CCSD(T)": "On restricted Hartree–Fock orbitals, in x2c-TZVPPall, plus MP2's change on going to x2c-QZVPPall with added diffuse functions. Hf to Hg instead have cc-pwCVTZ-PP and cc-pwCVQZ-PP, with core potentials. The valence is correlated, with any shells just under it, and the rest is frozen. It isn't extrapolated to a complete basis.", "thermal_terms": "An ideal gas at 1 bar, of rigid rotors with PBE0-D3(BJ)'s unscaled harmonic vibrations. The entropy of modes under about 100 cm⁻¹ is damped by Grimme's formula. Only one conformer counts, so entropies and free energies of floppy molecules are rough. All the methods share these terms, and the spin–orbit shift.", "charges_and_bond_orders": "Intrinsic charges and spin populations come from the DFT code's own form of intrinsic atomic orbitals, and bond orders are Wiberg–Mayer indices in similar orbitals.", "spin_orbit_coupling": "Its shift is that of self-consistent two-component PBE0, in a triple-zeta basis with spin–orbit core potentials on heavy atoms. A light degenerate radical has its first-order lowering instead, and a free F, Cl or Br atom has its hydride's shift plus that lowering (an atom's from the DFT code's built-in PBE atom)."}, "check_against_measurements": "On 25 measured binding enthalpies of neutral ligands (mostly CO on transition metals, and amines and ethers on group 13), ωB97M-V is off by a mean of 13 kJ/mol (12%), and misses the marks that were set beforehand. Its changes between like molecules are 52% off, and 23 of the 27 clear ones have the right sign. The other methods' mean errors are PBE0-D3(BJ) 14% (a miss), r²SCAN-D4 17% (a miss), ωB97M(2) 27% (a miss), CCSD(T) 9.9% on 18. CCSD(T)'s leaves out 2 cases with a free Cu atom or opposed spins, withheld by a rule made after this check showed that such values can be far off.", "check_of_the_search": "Of 139 random reactions that were searched again, with 2.5 times the effort and other random starts, 0 of 263 species and 2 of 32 saddles came out over 4 kJ/mol lower. The largest fall in a barrier was 41 kJ/mol (13%). The reaction enthalpies moved by a mean of 0.1 kJ/mol (0.04%). That leaves out 1 whose repeat hadn't ended.", "products_less_reactants": {"enthalpy_at_298_K_kJ_per_mol": {"ωB97M-V": 126.7, "PBE0-D3(BJ)": 126.3, "r²SCAN-D4": 127.5, "ωB97M(2)": 140.7, "CCSD(T)": 140.6}, "agreement": "The 5 values agree on its sign. They span 14 kJ/mol, or 11% of ωB97M-V's.", "its_parts_kJ_per_mol": {"ωB97M-V electronic energy": 135.9, "spin–orbit shift": -0.1, "PBE0-D3(BJ) zero-point energy": -9.4, "heating to 298 K": 0.3}, "PBE0-D3(BJ)_entropy_at_298_K_J_per_mol_K": 163, "ωB97M-V_Gibbs_energy_at_1_bar_kJ_per_mol": {"298 K": 78, "500 K": 43, "700 K": 9}, "D3(BJ)_dispersion's_part_of_PBE0's_value_kJ_per_mol": 30.4}, "the_broken_bond_in_PBE0-D3(BJ)": {"ligand": "NMe3", "distances_Å": {"Mo–N": 2.397}, "bond_order": 0.24, "relaxed_force_constant_N_per_m": 91, "ligand's_intrinsic_charge_e": 0.18, "ligand's_Bader_charge_e": 0.09, "electronic_energy_to_part_the_unrelaxed_fragments_kJ_per_mol": 143, "their_relaxation_afterwards_kJ_per_mol": {"the rest": -3, "the ligand": -5}}, "ceilings_on_the_rate": {"method": "A rough ceiling, as no path was searched: the equilibrium constant, times the rate at which the two products would rejoin if every collision of hard spheres 5 Å across did so, and at most kT/h. A barrier to rejoining, a change of spin or the need to line up makes the real rate lower, perhaps by powers of ten. It's the forward rate alone, in the high-pressure limit, so a small molecule at a reactor's pressure can be far slower, and a surface far faster. The rates aren't checked against measurements, and an error of 10 kJ/mol changes one 8-fold at 300 °C. The methods share their entropies, whose error can be tenfold too, and isn't in the spread.", "200 °C": {"log10_of_the_rate_per_s": {"ωB97M-V": 4.5, "PBE0-D3(BJ)": 4.5, "r²SCAN-D4": 4.4, "ωB97M(2)": 2.9, "CCSD(T)": 2.9}, "spread_across_methods_in_powers_of_ten": 1.6, "in_ωB97M-V": {"set_by": "the products' parting", "ΔH_kJ_per_mol": 124, "log10_of_the_prefactor_of_exp(−ΔH/RT)_per_s": 18.2}}, "300 °C": {"log10_of_the_rate_per_s": {"ωB97M-V": 6.9, "PBE0-D3(BJ)": 7.0, "r²SCAN-D4": 6.8, "ωB97M(2)": 5.6, "CCSD(T)": 5.6}, "spread_across_methods_in_powers_of_ten": 1.3, "in_ωB97M-V": {"set_by": "the products' parting", "ΔH_kJ_per_mol": 123, "log10_of_the_prefactor_of_exp(−ΔH/RT)_per_s": 18.1}}, "400 °C": {"log10_of_the_rate_per_s": {"ωB97M-V": 8.6, "PBE0-D3(BJ)": 8.7, "r²SCAN-D4": 8.6, "ωB97M(2)": 7.5, "CCSD(T)": 7.5}, "spread_across_methods_in_powers_of_ten": 1.1, "in_ωB97M-V": {"set_by": "the products' parting", "ΔH_kJ_per_mol": 121, "log10_of_the_prefactor_of_exp(−ΔH/RT)_per_s": 18.1}}}, "species": [{"species": "Mo(CO)5(NMe3)", "name": "pentacarbonyl(trimethylamine)molybdenum", "formula": "C8H9MoNO5", "spin": "singlet", "spins_tried": ["singlet", "triplet", "quintet"], "starts_relaxed": {"by the learned potential": 36, "by DFT, until clearly higher": 3}, "in_PBE0-D3(BJ)": {"bonds_to_the_centre": [{"ligand": "CO", "count": 1, "distances_Å": {"Mo–C": 1.964}, "bond_order": 1.07, "relaxed_force_constant_N_per_m": 297, "ligand's_intrinsic_charge_e": -0.09}, {"ligand": "CO", "count": 4, "distances_Å": {"Mo–C": 2.038}, "bond_order": 0.83, "relaxed_force_constant_N_per_m": 205, "ligand's_intrinsic_charge_e": -0.08}, {"ligand": "NMe3", "count": 1, "distances_Å": {"Mo–N": 2.397}, "bond_order": 0.24, "relaxed_force_constant_N_per_m": 91, "ligand's_intrinsic_charge_e": 0.18}], "angles_degrees": {"C–Mo–C": [87, 89, 90, 91, 174, 175], "C–Mo–N": [91, 92, 94, 179]}, "centre's_charge_e": {"intrinsic": 0.25, "Bader": 1.34}, "dipole_moment_D": 6.16, "highest_filled_level_eV": -6.3, "orbital_gap_eV": 4.49, "zero_point_energy_kJ_per_mol": 434.4, "entropy_at_298_K_J_per_mol_K": 566, "strongest_harmonic_infrared_bands_[cm⁻¹,km/mol]": [[626, 125], [2038, 975], [2049, 4378], [2173, 116], [3013, 172]], "atoms_Å": "Mo 0.000 0.000 0.000; C -1.233 -1.001 -1.155; O -1.952 -1.590 -1.828; C -0.183 1.545 -1.316; O -0.343 2.368 -2.091; C -1.646 0.686 0.987; O -2.614 1.030 1.484; C 0.040 -1.632 1.221; O 0.007 -2.578 1.860; C 1.521 -0.766 -1.121; O 2.318 -1.227 -1.796; C 2.063 2.364 0.746; N 1.537 1.171 1.418; C 0.882 1.591 2.661; C 2.670 0.307 1.767; H 2.556 2.077 -0.181; H 2.787 2.883 1.389; H 1.247 3.046 0.514; H 0.481 0.720 3.177; H 0.065 2.273 2.435; H 1.597 2.099 3.322; H 2.313 -0.581 2.285; H 3.373 0.840 2.421; H 3.194 -0.001 0.865"}}, {"species": "Mo(CO)5", "name": "pentacarbonylmolybdenum", "formula": "C5MoO5", "spin": "singlet", "spins_tried": ["singlet", "triplet", "quintet"], "starts_relaxed": {"by the learned potential": 42, "by DFT, until clearly higher": 4}, "in_PBE0-D3(BJ)": {"bonds_to_the_centre": [{"ligand": "CO", "count": 4, "distances_Å": {"Mo–C": 2.046}, "bond_order": 0.82, "relaxed_force_constant_N_per_m": 198, "ligand's_intrinsic_charge_e": -0.05}, {"ligand": "CO", "count": 1, "distances_Å": {"Mo–C": 1.924}, "bond_order": 1.24, "relaxed_force_constant_N_per_m": 331, "ligand's_intrinsic_charge_e": -0.04}], "angles_degrees": {"C–Mo–C": [88, 90, 177]}, "centre's_charge_e": {"intrinsic": 0.24, "Bader": 1.26}, "dipole_moment_D": 2.69, "highest_filled_level_eV": -7.0, "orbital_gap_eV": 3.77, "zero_point_energy_kJ_per_mol": 109.0, "entropy_at_298_K_J_per_mol_K": 441, "strongest_harmonic_infrared_bands_[cm⁻¹,km/mol]": [[390, 134], [609, 67], [637, 66], [2043, 948], [2081, 4539]], "atoms_Å": "Mo 0.000 0.000 0.000; C 1.717 0.763 -0.808; O 2.634 1.202 -1.319; C -0.893 0.400 -1.657; O -1.426 0.639 -2.645; C -1.771 -0.740 0.709; O -2.786 -1.134 1.038; C -0.516 1.865 0.662; O -0.837 2.914 0.965; C 0.463 -1.842 -0.761; O 0.684 -2.846 -1.246"}}, {"species": "NMe3", "name": "trimethylamine", "formula": "C3H9N", "smiles": "CN(C)C", "spin": "singlet"}], "run_times": ["search over shapes, conformers and spins, with the learned potential OrbMol-v2, 3 runs (11 to 24 atoms): 18 to 207 s each on 4 vCPUs (AMD EPYC, Intel Xeon).", "PBE0-D3(BJ) relaxations and vibrations, in the DFT code (24 atoms): 1,140 s on 16 vCPUs (AMD EPYC).", "single points in four functionals, with PBE0's charges and bond orders, in the DFT code (24 atoms): 234 s on 16 vCPUs (AMD EPYC).", "PBE0-D3(BJ) relaxations and vibrations, in the DFT code (11 atoms): 749 s on 8 vCPUs (AMD EPYC).", "single points in four functionals, with PBE0's charges and bond orders, in the DFT code (11 atoms): 157 s on 8 vCPUs (AMD EPYC).", "PBE0-D3(BJ) relaxations and vibrations, in the DFT code (13 atoms): 19 s on 4 vCPUs (AMD EPYC).", "single points in four functionals, with PBE0's charges and bond orders, in the DFT code (13 atoms): 40 s on 4 vCPUs (AMD EPYC).", "PBE0 single points without and with spin–orbit coupling, in the DFT code (24 atoms): 52 s on 8 vCPUs (AMD EPYC).", "CCSD(T) in a triple-zeta basis, and MP2 in a quadruple-zeta one, in the DFT code (24 atoms): 70 s on one H200.", "PBE0 single points without and with spin–orbit coupling, in the DFT code, 2 runs (11 to 13 atoms): 5 to 14 s each on 4 vCPUs (AMD EPYC).", "CCSD(T) in a triple-zeta basis, and MP2 in a quadruple-zeta one, in the DFT code (11 atoms): 331 s on 16 vCPUs (AMD EPYC).", "CCSD(T) in a triple-zeta basis, and MP2 in a quadruple-zeta one, in the DFT code (13 atoms): 22 s on 8 vCPUs (AMD EPYC).", "PBE0-D3(BJ) single points of the two unrelaxed fragments, in the DFT code (11 atoms): 18 s on 8 vCPUs (AMD EPYC)."]}